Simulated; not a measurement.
{"material": "amorphous SiO₂/largely crystalline HfO₂ with an oxide layer of 75% Nb and 25% Y", "family": "dipole layers between amorphous silica and largely crystalline hafnia", "design": {"dopant": "Y", "codopant": "Nb", "share": 75}, "added_cations_1e14_per_cm2": {"Nb": 5.44, "Y": 1.81}, "method": "Learned potentials made this structure. NEP89 quenched the two films, and PET-MAD relaxed them, and then, with every mass set to 25 u, melted the middle of the stack at 5000 K, held it at 3200 K for 4.5 ps, cooled it to 1400 K in 9 ps and then to 100 K, and relaxed it. r²SCAN at 500 eV (PAW, Γ point, dipole correction) then relaxed it for up to 12 steps, towards 0.12 eV/Å. Atoms tagged 0 stayed where the potentials put them, and those tagged 2 moved as one body. The undoped stacks' and crystalline oxides' values were calculated beforehand in the DFT code, with the same PAW files. A threshold shift is the vacuum step of a blank, which is the same stack with a layer of HfO₂, less this stack's.", "check_against_measurements": "This method missed its check: for six elements, differences between mean shifts were 0.32 V off, where 0.25 was allowed and predicting no change gives 0.44. That supports a large change's direction, and not its size. The other quantities are unchecked. No measured shift was compared for Nb. Measured with Y alone, in other stacks: −0.14 V for 0.1 nm of its oxide, and −0.22 V for 0.7 nm (Zheng et al., IEEE Transactions on Electron Devices, 2022).", "limits": "There is no silicon channel, gate metal or fixed charge, and the layer was put at the interface by hand. The potentials have no explicit long-range electrostatics. PET-MAD's energies favour large dipoles more than r²SCAN's do, so it probably exaggerates differences between layers. The slab's free faces can set its gap. The melt's height is fixed by an assumed volume for each oxide, which the added thickness mostly repeats.", "note": "This is one small glass. Its step scatters from glass to glass by 0.6 to 1.2 V, depending on the layer, so only the mean of many is a prediction. A state's shares are as the DFT code divides it among the atoms, and another division would give other shares.", "zero_of_the_shifts": "The blank only adds HfO₂ to HfO₂, which should shift nothing, yet its vacuum step lies 0.26 ± 0.05 V from that of the stack with no layer, for an unknown cause. So the zero of these shifts is unsure by about that much, and those from the blank were mostly more negative than the measured ones. This layer's mean shift is negative from the blank and positive from the stack with no layer, so the calculation doesn't show which way it moves a threshold.", "threshold_shift_of_all_cells_V": {"mean": -0.268, "standard_error": 0.062, "cells": 126, "mean_from_the_stack_with_no_layer": 0.007}, "r2SCAN": {"vacuum_step_hafnia_less_silica_eV": -0.493, "slab_gap_eV": 3.269, "highest_filled_state_shares": {"Si": 0.0, "O": 0.95, "Hf": 0.04, "Nb": 0.0, "Y": 0.0}, "lowest_empty_state_shares": {"Si": 0.01, "O": 0.32, "Hf": 0.02, "Nb": 0.65, "Y": 0.0}, "threshold_shift_V": -0.903, "largest_force_left_eV_per_angstrom": 0.111, "dopants": {"Nb": {"effective_coordination_number": 4.84, "oxygen_bond_angstrom": 1.935, "share_of_its_oxygens_on_Si": 0.25, "share_of_its_oxygens_on_Hf": 0.61}, "Y": {"effective_coordination_number": 6.59, "oxygen_bond_angstrom": 2.311, "share_of_its_oxygens_on_Si": 0.08, "share_of_its_oxygens_on_Hf": 0.83}}, "Si_O_Si_bridges": 43, "oxygens_on_one_Si": 9, "O_O_bonds": 0}, "structure_from_the_learned_potentials": {"cell_angstrom": [10.5, 10.5, 30.0], "elements": "Si O O Si O O O O O O O O O O Si O O O O Si O Si O Si O O O Si O O Si O Si Si O O O O O Si O O Si Si Si Si Si O O O O O O Si Si O O O Si Si Si Si O O O O O O Si Si O O O O Hf O O Hf Hf O O Hf O O O O O Hf Hf O O Hf Hf O O Hf O O O O O Hf O O O Hf Hf Hf O O Hf O O O Hf O O O O O O O O Hf O Hf Hf Hf Hf O O O O O O O O Hf Hf Hf Hf O O O Nb O O O O Nb O O Y O O O Nb Nb O O O Y O O Nb O O O O Nb", "tags": "10011111001101001000000010101101100110010001010000011001001111001111100122122122222111111222112121112121222112121222112211221121211122121222111111111111111111111111111111", "positions_angstrom": [[5.063, 5.036, 10.007], [6.033, 1.217, 6.5], [3.886, 8.082, 8.816], [2.616, 2.303, 11.681], [4.065, 10.14, 13.188], [1.558, 6.227, 11.751], [10.012, 0.481, 10.2], [6.148, 3.806, 10.356], [4.447, 2.524, 8.227], [1.002, 2.716, 5.463], [4.213, 2.525, 11.85], [8.22, 2.634, 11.928], [8.086, 0.843, 8.186], [1.346, 7.959, 9.866], [3.244, 1.565, 8.756], [6.092, 9.52, 8.032], [1.727, 3.644, 11.7], [9.304, 9.105, 8.235], [6.905, 5.936, 6.229], [1.547, 9.244, 6.067], [5.449, 5.414, 8.479], [9.769, 4.477, 8.696], [0.288, 3.91, 7.596], [2.596, 6.413, 6.19], [6.347, 1.09, 12.73], [10.462, 9.365, 5.788], [8.865, 0.087, 12.804], [6.982, 0.121, 7.202], [0.397, 2.284, 15.16], [3.395, 4.926, 10.161], [2.14, 1.703, 6.078], [7.925, 5.116, 11.794], [4.399, 9.055, 12.054], [4.805, 9.402, 9.003], [7.857, 9.764, 6.134], [8.736, 3.605, 9.595], [2.974, 8.37, 11.796], [8.753, 5.523, 8.006], [1.642, 5.239, 5.592], [3.215, 0.744, 14.0], [5.622, 3.816, 6.327], [9.032, 7.354, 6.171], [8.516, 5.862, 6.442], [5.25, 2.267, 13.055], [4.952, 2.414, 6.676], [9.387, 9.035, 12.938], [9.152, 8.893, 6.6], [4.192, 6.049, 6.17], [2.104, 0.169, 5.526], [2.278, 7.878, 5.485], [9.487, 4.816, 5.581], [2.558, 1.711, 10.184], [0.333, 8.629, 12.281], [5.515, 5.344, 6.843], [2.284, 7.912, 8.567], [5.08, 9.524, 10.619], [2.138, 6.531, 7.745], [2.01, 1.713, 7.714], [9.231, 0.029, 8.992], [1.498, 7.823, 11.478], [1.789, 4.961, 10.755], [7.716, 3.785, 10.852], [3.814, 0.082, 8.594], [1.738, 9.137, 7.67], [0.48, 4.978, 9.76], [2.526, 0.302, 15.375], [5.613, 6.254, 10.93], [3.992, 6.318, 17.22], [7.933, 1.389, 12.98], [0.465, 4.179, 6.006], [3.65, 2.209, 5.728], [5.506, 8.103, 12.749], [7.319, 10.095, 24.47], [2.071, 3.084, 24.488], [7.621, 8.239, 20.369], [2.071, 10.088, 24.476], [4.514, 6.581, 24.537], [2.346, 8.354, 20.435], [5.943, 3.084, 22.996], [9.758, 3.088, 24.534], [7.318, 3.091, 24.464], [0.698, 10.089, 23.004], [9.76, 6.591, 24.528], [1.086, 3.081, 20.819], [10.114, 5.83, 16.983], [8.694, 10.01, 20.513], [0.941, 10.098, 20.852], [5.022, 2.884, 19.012], [7.549, 4.802, 20.334], [2.071, 6.591, 24.486], [4.514, 3.078, 24.532], [0.7, 3.09, 23.013], [2.646, 4.857, 20.527], [1.032, 6.543, 20.846], [10.084, 4.838, 22.718], [1.193, 1.126, 16.566], [2.107, 8.336, 22.524], [1.015, 8.341, 18.925], [6.199, 8.59, 18.927], [3.82, 1.104, 18.84], [7.355, 8.338, 22.519], [10.381, 6.613, 19.075], [10.082, 8.34, 22.712], [6.152, 10.164, 20.909], [2.11, 4.841, 22.531], [8.613, 8.339, 24.101], [3.363, 1.331, 24.109], [7.65, 1.368, 20.369], [3.562, 6.726, 20.572], [7.357, 4.846, 22.515], [2.351, 1.32, 20.413], [4.514, 10.081, 24.534], [8.951, 1.25, 18.682], [9.76, 10.089, 24.527], [8.61, 1.339, 24.098], [7.354, 1.339, 22.512], [10.339, 10.136, 16.917], [6.216, 6.61, 20.896], [10.082, 1.342, 22.714], [4.827, 1.332, 22.713], [3.534, 10.1, 20.824], [4.319, 4.83, 19.226], [4.832, 4.835, 22.721], [3.363, 8.331, 24.11], [6.181, 3.086, 20.806], [4.976, 6.815, 19.008], [8.61, 4.838, 24.101], [10.21, 10.016, 19.094], [5.945, 10.084, 23.002], [9.555, 4.585, 14.343], [6.924, 3.53, 18.336], [7.832, 7.178, 16.368], [2.107, 1.343, 22.524], [4.831, 8.332, 22.719], [8.872, 6.729, 20.553], [7.32, 6.59, 24.48], [9.392, 8.72, 14.532], [0.701, 6.589, 23.009], [5.949, 6.585, 23.007], [3.366, 4.832, 24.114], [8.069, 5.279, 17.227], [1.958, 4.953, 15.636], [4.138, 3.345, 17.16], [3.541, 2.959, 20.53], [2.98, 4.777, 17.237], [1.667, 5.199, 18.764], [9.232, 3.398, 16.919], [8.7, 3.042, 20.665], [7.036, 6.13, 13.931], [6.859, 6.87, 12.285], [8.288, 8.105, 12.131], [9.047, 8.324, 18.448], [7.619, 1.892, 16.877], [6.265, 1.069, 18.775], [7.099, 4.267, 15.725], [9.153, 4.918, 19.043], [8.734, 8.781, 16.361], [0.23, 4.075, 15.787], [7.552, 10.129, 16.378], [1.355, 3.099, 17.308], [8.016, 2.159, 14.427], [10.28, 3.042, 19.045], [6.002, 3.662, 13.274], [3.768, 8.606, 18.862], [7.687, 4.241, 13.989], [4.359, 1.867, 14.355], [6.848, 6.009, 18.647], [1.135, 1.029, 18.743], [2.147, 1.348, 12.904], [4.917, 10.08, 19.418]]}, "structure_after_r2SCAN": {"cell_angstrom": [10.5, 10.5, 30.0], "elements": "Si O O Si O O O O O O O O O O Si O O O O Si O Si O Si O O O Si O O Si O Si Si O O O O O Si O O Si Si Si Si Si O O O O O O Si Si O O O Si Si Si Si O O O O O O Si Si O O O O Hf O O Hf Hf O O Hf O O O O O Hf Hf O O Hf Hf O O Hf O O O O O Hf O O O Hf Hf Hf O O Hf O O O Hf O O O O O O O O Hf O Hf Hf Hf Hf O O O O O O O O Hf Hf Hf Hf O O O Nb O O O O Nb O O Y O O O Nb Nb O O O Y O O Nb O O O O Nb", "tags": "10011111001101001000000010101101100110010001010000011001001111001111100122122122222111111222112121112121222112121222112211221121211122121222111111111111111111111111111111", "positions_angstrom": [[5.076, 5.015, 10.008], [6.033, 1.217, 6.5], [3.886, 8.082, 8.816], [2.658, 2.291, 11.676], [4.152, 10.081, 13.16], [1.584, 6.196, 11.755], [10.068, 0.51, 10.149], [6.167, 3.768, 10.303], [4.447, 2.524, 8.227], [1.002, 2.716, 5.463], [4.252, 2.554, 11.813], [8.276, 2.608, 11.842], [8.086, 0.843, 8.186], [1.385, 7.942, 9.881], [3.244, 1.565, 8.756], [6.092, 9.52, 8.032], [1.748, 3.618, 11.708], [9.304, 9.105, 8.235], [6.905, 5.936, 6.229], [1.547, 9.244, 6.067], [5.449, 5.414, 8.479], [9.769, 4.477, 8.696], [0.288, 3.91, 7.596], [2.596, 6.413, 6.19], [6.405, 1.08, 12.614], [10.462, 9.365, 5.788], [8.918, 0.04, 12.665], [6.982, 0.121, 7.202], [0.586, 2.336, 15.001], [3.407, 4.9, 10.156], [2.14, 1.703, 6.078], [8.007, 5.082, 11.681], [4.507, 8.998, 12.038], [4.805, 9.402, 9.003], [7.857, 9.764, 6.134], [8.738, 3.543, 9.513], [3.107, 8.256, 11.783], [8.753, 5.523, 8.006], [1.642, 5.239, 5.592], [3.336, 0.707, 13.96], [5.622, 3.816, 6.327], [9.032, 7.354, 6.171], [8.516, 5.862, 6.442], [5.333, 2.274, 12.976], [4.952, 2.414, 6.676], [9.49, 9.012, 12.841], [9.152, 8.893, 6.6], [4.192, 6.049, 6.17], [2.104, 0.169, 5.526], [2.278, 7.878, 5.485], [9.487, 4.816, 5.581], [2.567, 1.707, 10.182], [0.473, 8.658, 12.255], [5.515, 5.344, 6.843], [2.284, 7.912, 8.567], [5.134, 9.515, 10.6], [2.138, 6.531, 7.745], [2.01, 1.713, 7.714], [9.248, 0.038, 8.978], [1.601, 7.791, 11.482], [1.802, 4.93, 10.758], [7.736, 3.745, 10.777], [3.814, 0.082, 8.594], [1.738, 9.137, 7.67], [0.474, 4.959, 9.774], [2.672, 0.284, 15.349], [5.645, 6.21, 10.942], [4.217, 6.388, 17.056], [7.997, 1.34, 12.871], [0.465, 4.179, 6.006], [3.65, 2.209, 5.728], [5.671, 8.104, 12.712], [7.561, 10.169, 24.303], [2.313, 3.158, 24.32], [7.851, 8.291, 20.214], [2.313, 10.163, 24.308], [4.756, 6.655, 24.369], [2.579, 8.422, 20.264], [6.185, 3.158, 22.829], [10.0, 3.162, 24.366], [7.56, 3.165, 24.296], [0.94, 10.163, 22.836], [10.002, 6.665, 24.36], [1.33, 3.165, 20.639], [10.342, 5.822, 16.775], [8.913, 10.072, 20.358], [1.177, 10.172, 20.679], [5.235, 2.948, 18.838], [7.769, 4.864, 20.176], [2.312, 6.665, 24.319], [4.756, 3.153, 24.364], [0.942, 3.164, 22.845], [2.874, 4.914, 20.36], [1.266, 6.61, 20.674], [10.325, 4.913, 22.551], [1.326, 1.194, 16.429], [2.349, 8.411, 22.357], [1.231, 8.407, 18.765], [6.424, 8.653, 18.774], [4.029, 1.166, 18.671], [7.597, 8.412, 22.352], [10.611, 6.67, 18.933], [10.324, 8.414, 22.545], [6.376, 10.243, 20.738], [2.352, 4.915, 22.364], [8.855, 8.413, 23.934], [3.605, 1.406, 23.942], [7.87, 1.449, 20.21], [3.792, 6.796, 20.404], [7.599, 4.921, 22.348], [2.576, 1.393, 20.243], [4.756, 10.155, 24.367], [9.173, 1.317, 18.549], [10.002, 10.163, 24.36], [8.852, 1.413, 23.931], [7.596, 1.414, 22.345], [10.471, 10.208, 16.775], [6.454, 6.68, 20.725], [10.324, 1.416, 22.547], [5.069, 1.406, 22.545], [3.769, 10.17, 20.667], [4.536, 4.892, 19.068], [5.074, 4.909, 22.554], [3.604, 8.405, 23.942], [6.411, 3.161, 20.635], [5.196, 6.88, 18.843], [8.852, 4.913, 23.934], [10.42, 10.077, 18.957], [6.186, 10.159, 22.834], [9.706, 4.568, 14.18], [7.167, 3.567, 18.195], [8.035, 7.191, 16.242], [2.349, 1.418, 22.357], [5.072, 8.407, 22.551], [9.113, 6.79, 20.404], [7.562, 6.664, 24.313], [9.515, 8.729, 14.429], [0.943, 6.664, 22.842], [6.191, 6.659, 22.839], [3.608, 4.906, 23.947], [8.275, 5.286, 17.069], [2.194, 4.998, 15.451], [4.379, 3.429, 16.991], [3.782, 3.016, 20.369], [3.209, 4.85, 17.064], [1.895, 5.275, 18.59], [9.471, 3.418, 16.772], [8.933, 3.117, 20.508], [7.171, 6.08, 13.848], [6.979, 6.832, 12.227], [8.441, 8.037, 12.023], [9.263, 8.37, 18.314], [7.854, 1.904, 16.741], [6.481, 1.13, 18.606], [7.309, 4.214, 15.603], [9.367, 4.994, 18.867], [8.888, 8.818, 16.26], [0.46, 4.149, 15.629], [7.692, 10.143, 16.26], [1.576, 3.189, 17.13], [8.145, 2.099, 14.311], [10.491, 3.12, 18.883], [6.122, 3.641, 13.197], [3.987, 8.68, 18.694], [7.868, 4.175, 13.86], [4.472, 1.84, 14.284], [7.055, 6.047, 18.48], [1.332, 1.11, 18.582], [2.248, 1.296, 12.88], [5.141, 10.147, 19.261]]}, "run_times": ["melt and quench of 2 cells with the learned potential PET-MAD, 64 runs (170 atoms): 3,307 to 7,091 s each on 4 vCPUs (AMD EPYC, Intel Xeon).", "r²SCAN relaxation, 127 runs (170 atoms): 112 to 1,051 s each on 16 vCPUs (AMD EPYC, Intel Xeon).", "HSE06 single point, 4 runs (170 atoms): 429 to 949 s each on 16 vCPUs (AMD EPYC, Intel Xeon)."]}